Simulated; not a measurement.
{"formula": "Ra3CdGe2O8", "space_group": "P-3m1", "property": "relaxed structure and formation energy", "method": {"name": "r²SCAN", "program": "dft", "known_error": "On oxides and halides in our tests, it missed measured formation enthalpies by 0.07 eV per atom and volumes by 1% on average."}, "notes": ["A learned potential took the relaxation's first steps, and DFT finished it. No distortion of lower symmetry was looked for, except any that an order of spins or orbitals brings, so the crystal may be unstable against one.", "The values with spin–orbit coupling rest on a further run, with no atom moved. All the others leave it out.", "The hull is built from a list of measured and predicted phases of these elements, in the same method. Most of those were relaxed by a learned potential and then loosely by DFT, which in a few left the potential's cell as it was.", "A label such as Ra1 counts that element's sites, in the structure's order.", "The formation energy is relative to bcc Ra, hcp Cd, diamond Ge and O₂ molecules.", "Our list of phases has no other structure of this formula, so none was compared.", "Nearly all the compounds of Ra from which the hull is built are copies of like elements' compounds, so a missing competing phase is likelier than usual.", "Radium has no stable isotope, so this crystal is radioactive.", "The gap in r²SCAN is typically 20 to 30% too narrow, by our tests."], "structure": {"cell": {"a": 5.937, "c": 7.659}, "sites": [["Ra", "1a", 0, 0, 0], ["Ra", "2d", "1/3", "2/3", 0.3361], ["Cd", "1b", 0, 0, 0.5], ["Ge", "2d", "1/3", "2/3", 0.7786], ["O", "2d", "1/3", "2/3", 1.0032], ["O", "6i", 0.1739, 0.8261, 0.6896]], "relaxed_in": "r²SCAN", "before_relaxation": {"source": "a guess, made by putting other elements into another crystal's structure, with its cell estimated from like compounds, by learned potentials and a fit to DFT's volumes", "space_group": "P-3m1", "cell": {"a": 6.017, "c": 7.779}, "sites": [["Ra", "1a", 0, 0, 0], ["Ra", "2d", "1/3", "2/3", 0.3277], ["Cd", "1b", 0, 0, 0.5], ["Ge", "2d", "1/3", "2/3", 0.7738], ["O", "2d", "1/3", "2/3", 0.9967], ["O", "6i", 0.1737, 0.8263, 0.6886]]}}, "values": {"formation_energy_eV_per_atom": -2.361, "energy_above_hull_meV_per_atom": 7, "cohesive_energy_eV_per_atom": 4.93, "band_gap_eV": 3.46, "gap_is_direct": false, "least_direct_gap_eV": 3.58, "density_g_per_cm3": 7.55, "volume_Å3_per_atom": 16.7, "magnetic_order": "none", "formation_energy_with_spin_orbit_eV_per_atom": -2.359, "band_gap_with_spin_orbit_eV": 3.45, "least_direct_gap_with_spin_orbit_eV": 3.5, "dimensions_of_bonding": 3, "is_polar": false, "nearest_neighbours_Å": {"Ge–O": 1.72, "Cd–O": 2.3, "Ra–O": 2.55}, "neighbours": {"Ra1": "12 O (6 at 2.97 and 6 at 3.43 Å)", "Ra2": "10 O (1 at 2.55, 6 at 2.98 and 3 at 3.17 Å)", "Cd": "6 O at 2.30 Å [CdO₆ octahedron, angles 84 to 96°]", "Ge": "4 O (1 at 1.72 and 3 at 1.78 Å) [GeO₄ tetrahedron, angles 106 to 113°]", "O1": "1 Ge at 1.72 Å and 4 Ra (1 at 2.55 and 3 at 3.43 Å)", "O2": "1 Ge at 1.78 Å, 1 Cd at 2.30 Å (Ge–O–Cd 163°) and 4 Ra (1 at 2.97, 2 at 2.98 and 1 at 3.17 Å)"}, "shortest_distances_of_other_pairs_Å": {"Ra–Ge": 3.39, "Ra–Cd": 3.65}, "lowest_mixture_of_other_formulas": [{"formula": "Ra2GeO4", "space_group": "P2_1/c", "share_of_atoms": 0.5, "formation_energy_eV_per_atom": -2.623, "structure_is_by_analogy": true}, {"formula": "Ra2CdGe2O7", "space_group": "P-42_1m", "share_of_atoms": 0.429, "formation_energy_eV_per_atom": -2.255, "structure_is_by_analogy": true}, {"formula": "CdO", "space_group": "Fm-3m", "share_of_atoms": 0.071, "formation_energy_eV_per_atom": -1.257, "structure_is_from": "the Materials Project"}], "energy_above_that_mixture_meV_per_atom": 7}, "notes_on_the_results": {"notes": ["Through its 12 O, Ra1 shares faces with 6 Ra and 2 Cd, edges with 6 Ra and 6 Ge, and corners with 6 Ra. Through its 10 O, Ra2 shares faces with 6 Ra, 3 Cd and 1 Ge, edges with 3 Ge, and corners with 9 Ra and 1 Ge. Through its 6 O, Cd shares faces with 8 Ra, and corners with 6 Ge. Through its 4 O, Ge shares a face with 1 Ra, edges with 6 Ra, and corners with 1 Ra and 3 Cd.", "The relaxed crystal is itself among the listed phases, one built by analogy with a form of Ba₃CdGe₂O₈.", "No moments survive from a start with parallel spins.", "The band gap is indirect, from a point near k = (0.25, 0, 0.2) to Γ. The least direct gap lies at Γ. Here k is in the reciprocal axes of the conventional cell."]}, "run_times": {"relaxation_and_ground_state": ["The learned potential PET-MAD, first guess at the structure, which DFT may not use (14 atoms): 13 s on 4 vCPUs (Intel Xeon).", "r²SCAN single point, 3 runs (14 atoms): from 13 s (36 k-points) to 53 s (36 k-points, spin-polarised) on 4 vCPUs (Intel Xeon), summing to 1.8 min.", "r²SCAN relaxation (14 atoms, 36 k-points, 7 steps): 76 s on 4 vCPUs (Intel Xeon).", "r²SCAN single point with band energies, 2 runs (14 atoms, 48 k-points): 21 s (bands at 15 k-points) and 24 s (bands at 39 k-points) on 4 vCPUs (Intel Xeon).", "r²SCAN+SOC single point with band energies (14 atoms, 36 k-points, bands at 8 k-points): 28 s on 16 vCPUs (Intel Xeon).", "Together these used 23 vCPU-minutes."]}}